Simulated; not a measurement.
{"formula": "Ca3H5Br", "space_group": "Cmcm", "property": "refractive index and optical absorption", "method": {"name": "r²SCAN by independent particles, moved to HSE06's gap, without excitons, local fields, phonons or spin–orbit coupling", "program": "dft", "known_error": "In our tests on 54 crystals with direct gaps over 1.2 eV, it missed the refractive index measured below the gap by 3% on average, while Abbe numbers were about a quarter too high, and absorption near the edge was often only half the measured."}, "notes": ["The onsets share the error of HSE06's gap. In our tests on 150 semiconductors to which it gave 1 to 4 eV, HSE06 missed the measured gap by 0.3 eV on average, and was up to about 1 eV too narrow in ionic ones.", "The remaining notes are on the crystal's structure and ground state.", "The gap in r²SCAN is typically 20 to 30% too narrow, by our tests."], "structure": {"cell": {"a": 3.752, "b": 12.339, "c": 10.989}, "sites": [["Ca", "4c", 0, 0.087, 0.25], ["Ca", "8f", 0, 0.3759, 0.0375], ["H", "4a", 0, 0, 0], ["H", "8f", 0, 0.1928, 0.0658], ["H", "8f", 0, 0.4569, 0.6419], ["Br", "4c", 0, 0.8328, 0.25]], "relaxed_in": "r²SCAN", "starting_structure": "a calculated one from the Alexandria database"}, "values": {"refractive_index_at_long_wavelengths": 1.99, "electronic_permittivity": 3.97, "refractive_index_at_589_nm": 2.07, "refractive_index_at_589_nm_by_polarisation": {"along a": 2.06, "along b": 2.06, "along c": 2.08}, "birefringence_at_long_wavelengths": 0.02, "birefringence_at_589_nm": 0.028, "abbe_number": 18, "onset_of_direct_absorption_at_1_per_μm_eV": 3.87, "onset_above_band_gap_eV": 0.76, "onset_of_direct_absorption_at_10_per_μm_eV": 4.21, "direct_absorption_at_589_nm_per_μm": 0, "efficiency_of_an_ideal_solar_cell_0.5_μm_thick_by_direct_absorption_percent": 0.2}, "ground_state": {"method": "r²SCAN", "program": "dft", "energy_above_hull_meV_per_atom": 21, "magnetic_order": "none"}, "notes_on_the_results": {"notes": ["Every transition is moved up by 0.47 eV, which makes the least direct gap 3.58 eV, as in HSE06. The band gap in HSE06 is 3.11 eV, and without phonons nothing is absorbed between the two.", "The transition across r²SCAN's least direct gap, at Γ, is weak: its Kane energy 2|p|²/m is 0.02 eV, as a mean over polarisations (0.00 along a, 0.00 along b and 0.06 along c). The first transition at that point whose mean Kane energy is 1 eV or more lies 0.52 eV higher.", "Some polarisation reaches 1 per μm at 3.78 eV, and at 4.25 eV all of them do, a spread of 0.48 eV. By axis, it is first reached at 4.25 eV along a, 4.13 eV along b and 3.78 eV along c.", "Up to 11 eV, the mean ε₂, smoothed by 0.1 eV, has a peak of 6.1 at 6.6 eV.", "Sunlight (AM1.5G) offers 1.3 mA/cm² above the band gap of 3.11 eV, of which a film 500 nm thick on a mirror, with no reflection at its front, absorbs 0.1 by direct transitions. With only the radiative loss of a perfect absorber with that gap, a film's efficiency would be 0.2%. With so indirect a gap a real film also absorbs with a phonon's help, as silicon does, and could be far more efficient."]}, "run_times": {"this_property": ["HSE06 single point with band energies (18 atoms, 48 k-points, bands at 1 k-point): 8 s on 16 vCPUs (AMD EPYC).", "r²SCAN single point with independent-particle optics (18 atoms, 80 k-points, 40-point k-mesh for the optics, 127 bands, k·p interpolation between the k-points): 1.8 min on 4 vCPUs (Intel Xeon).", "r²SCAN single point with independent-particle optics (18 atoms, 80 k-points, 1 k-point for the optics, 59 empty bands): 33 s on 4 vCPUs (Intel Xeon).", "Together these used 11 vCPU-minutes."]}}